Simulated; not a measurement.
{"material": "anatase TiO₂ with 1 Al for Ti and 1 F for O in 8 formula units, in the lowest arrangement found, stress-free", "wanted": "its permittivity, soft modes and gap, as a capacitor's dielectric", "series": ["anatase TiO₂ with 1 Al for Ti in 8 formula units, made neutral, in the lowest arrangement found, stress-free: what makes it neutral changes", "anatase TiO₂ with n times 1 Al for Ti and 1 F for O, in the lowest arrangement found, stress-free: the share changes", "anatase TiO₂ with 1 M for Ti and 1 F for O in 8 formula units, in the lowest arrangement found, stress-free: M changes"], "method": "Plane-wave PAW DFT in VASP 6.6.1 (a patched build, r10), at 0 K and without spin, in a neutral periodic cell, Ti₇AlO₁₅F. It has a cutoff of 600 eV, mostly the GW potentials, a correction for Pulay stress, and 8 k-points, moved a quarter of a step off Γ. The learned potential PET-MAD relaxed all 5 distinct arrangements of the added and missing atoms. It then searched for distortions from 184 shaken starts, and PBEsol relaxed its lowest minimum. The arrangements had two searches, of which the second and longer favoured symmetric ones, and replaced the first only if PBEsol put it 3 meV per formula unit lower. Each functional relaxed the atoms and the lattice itself, and went on downhill wherever a vibration at Γ was unstable, alone or with a strain, whose stiffness was taken from the learned potential. So only distortions with this cell's period were tried. Force constants are by central differences: along all 69 directions in PBEsol, and along the soft and polar ones (14 in r²SCAN+rVV10 and 21 in the LDA) in the others, with PBEsol's between the rest. Optical permittivities and Born charges are by perturbation theory, which VASP doesn't have for meta-GGAs. So each permittivity that is labelled r²SCAN+rVV10 has that functional's structure and forces, but PBEsol's optical part and Born charges on that structure. For fields of 1 MV/cm, the atoms are relaxed at fixed strain under the field's forces on their zero-field Born charges, with the symmetry that the field leaves. Gaps are on a finer mesh through Γ. A hybrid's is for the r²SCAN+rVV10 structure, as PBEsol's gap there plus the hybrid's change from it on a coarse mesh. The dielectric-dependent hybrid is PBE0 with its share of exact exchange set to 1 over PBEsol's mean optical permittivity there.", "definitions": "Permittivities are relative and at fixed strain, for one domain with classical ions at 0 K, and have no part from moving walls, hopping defects or carriers. a, b and c are the conventional axes of the ideal anatase structure, as this cell deforms them. Where it shears them, values along a, b and c are along the three perpendicular directions that lie nearest to them. A mean is a third of the trace. A numerical range is for every force constant being 0.1 eV/Å² stiffer or softer, and a permittivity is given as over a value where a direction that carries a dipole is too flat to resolve. The permittivity between two fields is the change in electric displacement over the change in field, each applied to the relaxed cell. An axis's soft mode is the lowest transverse vibration that gives at least a tenth of the ions' permittivity along it, or else the one that gives most. Where several give about a tenth, a slight change in the forces can change which that is. A negative frequency is an imaginary one. A polar distortion is one that allows a polarisation which the ions on their ideal sites wouldn't, and may be only a dopant's off-centring. Shifts are from the nearest ideal sites, less the anions' mean shift. Their polarisation has no part from the electrons, and includes that of the atoms that move around a dopant or vacancy, which isn't ferroelectricity. Space groups hold within 0.012 Å, and coordinations are Hoppe's effective ones. A cell's framework is the bonds of the cations on Ti's sites, up to 1.3 times each one's mean length. The cell counts as its phase while it keeps most of the ideal framework's bonds, gains few others, and keeps roughly its shape, so it may be tilted, distorted, or rebuilt around a dopant.", "known_errors": ["Against measurements, where the first method is judged by marks that were set beforehand. In these checks alone, a cell with any polar distortion counts as having a 1/ε of 0, since none of the measured crystals is ferroelectric.", "1/ε of rutile, anatase, SnO₂ and GeO₂ at room temperature, in r²SCAN+rVV10, PBEsol and the LDA: 7 values are off by a mean 27%, 31% and 21%, or with signs −23%, −31% and −19% (mark 20%). That misses.", "1/ε of rutile, titanates and BaZrO₃ under 50 K, in r²SCAN+rVV10, PBEsol and the LDA: 6 values are off by a mean 32%, 49% and 31%, or with signs −27%, −49% and −2.7% (mark 20%). That misses.", "1/ε between undoped oxides or their axes, in r²SCAN+rVV10, PBEsol and the LDA: 20 changes are off by 23%, 24% and 26% of their mean size (mark 50%); the sign is right in 20, 20 and 20 of 20 (mark 80%). That passes. Scored again afterwards, with each polar cell's own permittivity: 20 changes are off by 24%, 26% and 26% of their mean size; the sign is right in 20, 19 and 20 of 20.", "1/ε with doping or alloying, in rutile, perovskites and MgO, where Al in rutile has only a sign, in r²SCAN+rVV10, PBEsol and the LDA: 7 changes are off by 132%, 122% and 136% of their mean size (mark 50%); the sign is right in 8, 5 and 7 of 10 (mark 80%). That misses. Scored again afterwards, with each polar cell's own permittivity: 7 changes are off by 62%, 72% and 63% of their mean size; the sign is right in 8, 6 and 7 of 10.", "SrTiO₃'s permittivity between ±1 MV/cm at room temperature, from a fit that is probably extrapolated, and which of two directions in rutile a field lowers more, in r²SCAN+rVV10, PBEsol and the LDA: 1 value is off by 39%, 54% and 17%, or with signs 39%, 54% and 17% (mark 30%); the sign is right in 1, 1 and 1 of 1 (mark 100%). That misses.", "Undoped oxides' soft modes at room temperature, in r²SCAN+rVV10, PBEsol and the LDA: 11 values are off by a mean 17%, 27% and 15%, or with signs −14%, −27% and −9% (mark 15%). That misses.", "Undoped oxides' lattice constants at room temperature, in r²SCAN+rVV10, PBEsol and the LDA: 12 values are off by a mean 0.2%, 0.3% and 1.2%, or with signs −0.2%, −0.3% and −1.2% (mark 0.5%). That passes.", "Undoped oxides' optical permittivity, which for the first method is PBEsol's on its structure, in r²SCAN+rVV10, PBEsol and the LDA: 7 values are off by a mean 15%, 16% and 15%, or with signs 15%, 16% and 15% (mark 10%). That misses.", "Undoped oxides' gaps, mostly optical ones, in HSE06, the dielectric-dependent hybrid, r²SCAN+rVV10, PBEsol and the LDA: 18 values are off by a mean 8%, 6%, 29%, 42% and 40%, or with signs −2.6%, 3.0%, −29%, −42% and −40% (mark 10%); 11 changes are off by 38%, 20%, 38%, 48% and 43% of their mean size (mark 50%); the sign is right in 10, 11, 10, 9 and 10 of 11 (mark 80%). That passes.", "A ferroelectric cell's permittivity is that of one frozen domain. So a dopant or strain that makes it more polar can lower it here, and yet raise it at room temperature, by bringing the Curie point nearer. No such permittivity has a check against measurements.", "A finer k-mesh moved a soft mode's force constant by up to 0.1 eV/Å² in rutile, anatase and SrTiO₃, which is about 3% of a permittivity of 100, and 30% of one of 1,000. Equivalent axes can differ by as much. Four cases were repeated whole on finer meshes, which moved their gaps by under 1%.", "In the first 63 repeats in Quantum ESPRESSO, with other potentials, PBEsol's 1/ε differed by a median 3%. Soft crystals differed more: KTaO₃'s permittivity was about 330 here and 2,500 there, and BaO's 109 and 75.", "A doped cell is one arrangement, and not an average over them. So the arrangement, and the cell's shape, can decide the sign of a change, and of a trend with the share.", "The learned potential slightly favours polar forms. Of the first 135 cells that were searched again from another seed, two ended lower, by 1 and 4 meV per formula unit. "], "static_permittivity_along_a_b_c": {"r²SCAN+rVV10": [48.0, 46.7, 22.7], "PBEsol": [54.7, 51.3, 24.0], "LDA": [43.3, 42.6, 22.4]}, "mean_static_permittivity": {"r²SCAN+rVV10": 39.1, "PBEsol": 43.4, "LDA": 36.1}, "optical_permittivity_along_a_b_c": {"PBEsol on the r²SCAN+rVV10 structure": [6.06, 6.26, 5.59], "PBEsol": [6.04, 6.25, 5.58], "LDA": [6.07, 6.28, 5.59]}, "along a (the most polarisable axis in PBEsol)": {"static_permittivity's_numerical_range": {"r²SCAN+rVV10": [47.1, 49.1], "PBEsol": [53.4, 56.2], "LDA": [42.6, 44.2]}, "permittivity_between_fields_of_±1_MV_per_cm": {"r²SCAN+rVV10": 47.5, "PBEsol": 53.4, "LDA": 42.9}, "polarisation_gained_in_each_field_uC_per_cm2": {"r²SCAN+rVV10": [4.12, 4.11], "PBEsol": [4.65, 4.64], "LDA": [3.71, 3.71]}, "energy_stored_in_each_field_J_per_cm3": {"r²SCAN+rVV10": [2.05, 2.03], "PBEsol": [2.29, 2.29], "LDA": [1.83, 1.84]}}, "soft_mode_along_a_b_c_per_cm": {"r²SCAN+rVV10": [157, 196, 247], "PBEsol": [144, 186, 238], "LDA": [159, 230, 356]}, "its_share_of_the_ions'_permittivity": {"r²SCAN+rVV10": [0.18, 0.14, 0.16], "PBEsol": [0.2, 0.14, 0.15], "LDA": [0.15, 0.19, 0.14]}, "the_cell's_lowest_and_highest_optical_vibration_per_cm": {"PBEsol": [69, 834]}, "gap_eV": {"r²SCAN+rVV10": 2.53, "PBEsol": 2.13, "LDA": 2.1, "HSE06": 3.7, "dielectric-dependent hybrid": 3.67}, "dielectric-dependent_hybrid's_share_of_exact_exchange": 0.168, "space_group": {"r²SCAN+rVV10": "Cm, whose arrangement is itself polar", "PBEsol": "Cm, whose arrangement is itself polar", "LDA": "Cm, whose arrangement is itself polar"}, "a_b_c_A": {"r²SCAN+rVV10": [3.757, 3.765, 9.49], "PBEsol": [3.756, 3.762, 9.522], "LDA": [3.727, 3.733, 9.432]}, "angles_deg": {"r²SCAN+rVV10": [90.0, 89.9, 90.0], "PBEsol": [90.0, 89.9, 90.0], "LDA": [90.0, 89.9, 90.0]}, "volume_per_formula_unit_A3": {"r²SCAN+rVV10": 33.55, "PBEsol": 33.63, "LDA": 32.8}, "mean_polar_shift_of_Ti_along_a_b_c_A": {"r²SCAN+rVV10": [0.019, 0.0, 0.049], "PBEsol": [0.018, 0.0, 0.05], "LDA": [0.017, 0.0, 0.045]}, "polarisation_of_the_ions'_shifts_by_formal_charges_uC_per_cm2": {"r²SCAN+rVV10": 7.6, "PBEsol": 7.7, "LDA": 7.1}, "what_explains_them_in_r²SCAN+rVV10": {"by_element": {"Ti": {"mean_bond_A": 1.938, "shortest_bond_A": 1.811, "coordination": 5.8, "largest_shift_A": 0.16, "mean_PBEsol_born_charge_along_a_b_c_e": [6.09, 6.36, 5.32]}, "Al": {"mean_bond_A": 1.883, "shortest_bond_A": 1.845, "coordination": 6.0, "largest_shift_A": 0.03, "mean_PBEsol_born_charge_along_a_b_c_e": [3.33, 3.67, 3.71]}, "O": {"largest_shift_A": 0.1, "mean_PBEsol_born_charge_along_a_b_c_e": [-2.92, -3.16, -2.62]}, "F": {"largest_shift_A": 0.15, "mean_PBEsol_born_charge_along_a_b_c_e": [-2.18, -0.78, -1.63]}}, "framework's_bonds": {"ideal": 48, "lost": 0, "new": 0}, "valence_edge": {"over_the_mean_potential_at_the_oxygen_cores_eV": 122.33, "elements'_shares": {"O": 0.98}}, "conduction_edge": {"over_the_mean_potential_at_the_oxygen_cores_eV": 124.86, "elements'_shares": {"Ti": 0.98}}}, "changes": {"from": "anatase TiO₂, stress-free", "1000 over the mean static permittivity": {"r²SCAN+rVV10": 4.5, "PBEsol": 3.8, "LDA": 5.3, "methods_agree_on_the_sign": "yes"}, "the permittivity between fields of ±1 MV/cm along the most polarisable axis": {"r²SCAN+rVV10": -9.8, "PBEsol": -9.2, "LDA": -10.2, "methods_agree_on_the_sign": "yes"}, "the gap, in eV": {"r²SCAN+rVV10": -0.02, "PBEsol": -0.01, "LDA": -0.01, "HSE06": 0.01, "dielectric-dependent hybrid": 0.17, "methods_agree_on_the_sign": "too close to tell"}}, "r²SCAN+rVV10_structure": {"cell_A": [[3.757, 3.765, 0.004], [3.757, -3.765, 0.004], [-0.011, 0.0, -9.49]], "fractional_positions": {"Ti": "0.0042 0.5042 0.5025; 0.4963 0.9963 0.4913; 0.2454 0.2524 0.2462; 0.0002 0.9943 0.9926; 0.7705 0.2705 0.7525; 0.7524 0.7454 0.2462; 0.4943 0.5002 0.9926", "Al": "0.2461 0.7461 0.7527", "O": "0.0000 0.5000 0.2928; 0.0059 0.5059 0.7120; 0.0017 0.9980 0.7877; 0.4971 0.9971 0.2939; 0.2499 0.2468 0.0407; 0.2488 0.2524 0.4592; 0.9991 0.9983 0.2076; 0.2561 0.7561 0.5520; 0.2471 0.7471 0.9517; 0.4980 0.5017 0.7877; 0.7449 0.2449 0.5491; 0.7468 0.7499 0.0407; 0.7524 0.7488 0.4592; 0.7517 0.2517 0.9571; 0.4983 0.4991 0.2076", "F": "0.4929 0.9929 0.7243"}}, "run_times": ["a search with the learned potential PET-MAD (24 atoms): 100 s on 16 vCPUs (AMD EPYC).", "a search with the learned potential PET-MAD (24 atoms): 138 s on 32 vCPUs (AMD EPYC).", "PBEsol relaxation in VASP, 2 runs (24 atoms): 128 to 164 s each on 16 vCPUs (AMD EPYC).", "PBEsol forces on displaced atoms in VASP, 4 runs (24 atoms): 848 to 1,649 s each on 16 vCPUs (AMD EPYC).", "r²SCAN+rVV10 relaxation in VASP (24 atoms): 1,026 s on 16 vCPUs (AMD EPYC).", "PBEsol permittivity and Born charges by perturbation theory in VASP, 2 runs (24 atoms): 536 to 839 s each on 16 vCPUs (AMD EPYC, Intel Xeon).", "r²SCAN+rVV10 forces on displaced atoms in VASP, 2 runs (24 atoms): 1,060 to 1,121 s each on 16 vCPUs (AMD EPYC, Intel Xeon).", "r²SCAN+rVV10 relaxation under constant forces in VASP, 2 runs (24 atoms): 511 to 930 s each on 16 vCPUs (AMD EPYC).", "r²SCAN+rVV10 levels on a fine mesh in VASP (24 atoms): 793 s on 16 vCPUs (Intel Xeon).", "PBEsol relaxation under constant forces in VASP, 2 runs (24 atoms): 136 to 166 s each on 16 vCPUs (AMD EPYC, Intel Xeon).", "PBEsol levels on a fine mesh in VASP, 2 runs (24 atoms): 226 to 254 s each on 16 vCPUs (AMD EPYC).", "LDA relaxation in VASP (24 atoms): 136 s on 16 vCPUs (AMD EPYC).", "LDA forces on displaced atoms in VASP, 5 runs (24 atoms): 93 to 648 s each on 16 vCPUs (AMD EPYC, Intel Xeon).", "LDA permittivity and Born charges by perturbation theory in VASP (24 atoms): 480 s on 16 vCPUs (Intel Xeon).", "LDA relaxation under constant forces in VASP, 2 runs (24 atoms): 101 to 105 s each on 16 vCPUs (Intel Xeon).", "LDA levels on a fine mesh in VASP (24 atoms): 320 s on 16 vCPUs (AMD EPYC).", "HSE06 single point in VASP (24 atoms): 518 s on 32 vCPUs (AMD EPYC).", "dielectric-dependent hybrid single point in VASP (24 atoms): 658 s on 32 vCPUs (AMD EPYC)."]}